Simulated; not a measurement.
{"formula": "Al4CO4", "space_group": "Cmc2_1", "property": "point defect", "of": {"defect": "interstitial C"}, "method": {"name": "r²SCAN supercell at one k-point, searched from several starting structures in PBEsol, corrected for its size, and set against HSE06's band edges", "program": "VASP 6.6.1, with our DFT code for the band edges and the permittivity, and pydefect 0.10.1 for the correction", "known_error": "This sort of defect wasn't checked systematically, but donors' levels deeper than 0.1 eV were 0.4 eV from measured ones on average, and anion vacancies' 0.6 eV; formation energies were 0.5 eV off for Schottky and Frenkel pairs, nearly all in halides, and a like calculation of neutral oxygen vacancies was 0.8 eV off."}, "notes": ["Charges from +4 to −2 were calculated, in a supercell of 72 atoms whose images lie 10.3 Å apart. There, at one mean-value k-point, away from Γ, VASP relaxed 39 defect structures with PBEsol, and then, with r²SCAN, the best at each charge that the defect held. A relaxation stops, often at its first step in the second functional, once it is predicted to gain under 4 meV more in the first or 8 meV in the second, and that gain is counted. One that runs out of steps may have up to 50 meV left. The size correction (after Kumagai and Oba) uses a static permittivity of 5.7 to 6.3 by axis.", "The remaining notes are on the crystal's structure and ground state.", "The gap in r²SCAN is typically 20 to 30% too narrow, by our tests."], "caution": "Some of these results are doubtful; see the notes after them.", "values": {"host_band_gap_eV": 5.18, "stable_charges": [2, 1, 0, -1, -2], "transition_levels": [{"charges": "+2/+1", "above_valence_band_eV": 1.93, "below_conduction_band_eV": 3.26}, {"charges": "+1/0", "above_valence_band_eV": 2.88, "below_conduction_band_eV": 2.31}, {"charges": "0/-1", "above_valence_band_eV": 4.46, "below_conduction_band_eV": 0.72}, {"charges": "-1/-2", "above_valence_band_eV": 4.88, "below_conduction_band_eV": 0.3}], "formation_energy_with_fermi_level_at_valence_band_top_eV": {"+2": -0.47, "+1": 1.46, "0": 4.34, "-1": 8.8, "-2": 13.68}, "formation_energy_with_fermi_level_in_mid_gap_eV": 4.05, "growth_for_these_energies": {"favours_the_defect": "most", "chemical_potentials_from_elements_at_0_K_eV": {"C": 0.0}, "in_equilibrium_with": ["elemental C"]}, "opposite_growth": {"chemical_potentials_from_elements_at_0_K_eV": {"C": -0.53}, "in_equilibrium_with": ["elemental Al", "solid Al₂O₃ from the Materials Project"], "adds_to_formation_energy_eV": 0.53}, "unpaired_electrons": {"+2": 0, "+1": 1, "0": 2, "-1": 1, "-2": 0}, "capture_of_a_carrier": {"charge_before": 0, "captures": "hole", "zero_phonon_line_eV": 2.88, "relaxation_energy_eV": 1.21, "mean_phonon_energy_meV": 100, "huang_rhys_factor": 12.1, "classical_barrier_to_nonradiative_capture_eV": 0.58, "emission_peak_if_radiative_eV": 1.67, "emission_width_at_300_K_eV": 0.83}}, "structure": {"cell": {"a": 5.738, "b": 8.539, "c": 9.095}, "sites": [["Al", "4a", 0, 0.0619, 0], ["Al", "4a", 0, 0.3986, 0.0804], ["Al", "8b", 0.2288, 0.3359, 0.7904], ["C", "4a", 0, 0.1952, 0.1747], ["O", "4a", 0, 0.1952, 0.8448], ["O", "4a", 0, 0.4418, 0.7008], ["O", "8b", 0.2449, 0.0652, 0.4661]], "relaxed_in": "r²SCAN", "starting_structure": "a measured one from the Crystallography Open Database"}, "ground_state": {"method": "r²SCAN", "program": "our DFT code", "energy_above_hull_meV_per_atom": 0, "magnetic_order": "none"}, "notes_on_the_results": {"notes": ["Aligned by the mean electrostatic potential, HSE06's valence-band top lies 0.62 eV below r²SCAN's, and its conduction-band bottom 0.22 eV above r²SCAN's, whose gap is 4.35 eV with the supercell's settings. Unless it is said below, a deep level stays put while those edges move, so its depth changes by that edge's shift.", "At a charge of +2, it has 1 C at 1.25 Å. At a charge of +1, with one unpaired electron and 73% of the atoms' spin on two C, it has 1 C at 1.32 Å. At a charge of 0, with two unpaired electrons and 77% of the atoms' spin on two C, it has 1 C at 1.42 Å. At a charge of −1, with one unpaired electron and 79% of the atoms' spin on two C, it has 1 C at 1.56 Å and 1 Al at 1.87 Å. At a charge of −2, it has 1 O at 1.52 Å, and one O atom has moved 1.8 Å away from it.", "At a charge of 0 the defect can capture a hole from the valence-band top, which frees 2.88 eV. The atoms then move, by 1.6 amu^½ Å in mass-weighted distance, and give 1.21 eV to phonons, so the emission peaks at 1.67 eV. Of that relaxation, 0.33 eV is the correction for the cell's size, mostly for the ions' polarisation beyond it. The motion and its forces are only those within the cell. By the forces that set off that motion, the phonons' mean energy is 100 meV, and so the Huang–Rhys factor is 12. That makes the band 0.82 eV wide at half its height in the cold, and 0.83 eV at 300 K. The two states' parabolas cross 0.58 eV up, which is the classical barrier to capture without light. Any error in HSE06's gap passes into these energies. Stiff modes rule the phonons' mean energy, so the Huang–Rhys factor is a lower bound. The hole is taken from its band's edge, though by this method it first traps itself in this crystal, by 0.84 eV, which would lower the zero-phonon line by as much. In our tests in GaN, this method's emission peaks were 0.15 to 0.9 eV too low.", "With the Fermi level at the valence-band top, the formation energy is 0.69 eV at a charge of +4 and 1.80 eV at +3. By these runs those charges are never stable, and in a larger cell the defect may not keep them.", "O₂ is taken as no richer than at 1000 K and 1 bar, and all else is at 0 K. With the Fermi level less than 0.23 eV above the valence-band top its energy is below zero, so it would form until it had pushed the Fermi level back.", "The size correction reaches 1.6 eV, so the energy at a charge of +2 is less sure. Each charge's spin was chosen in PBEsol, at a k-point that splits degenerate levels, so a higher one may be the true one. Only its likeliest places were calculated, so a lower one may have been missed. Only the nearest neighbours are listed, so longer bonds may be left out. HSE06 often makes so wide a gap too narrow, by a few tenths of an eV or, in the widest, by over 2 eV, so levels may lie further from one edge or both than is given, and one just inside the true gap may be missed. The edges' error also passes into the formation energies of charged states, and of those with a shallow or localised carrier."]}, "run_times": {"this_property": ["Our DFT code, r²SCAN single point (18 atoms, 48 k-points): 21 s on 4 vCPUs (Intel Xeon).", "Our DFT code, HSE06 single point with band energies (18 atoms, 32 k-points, bands at 2 k-points): 55 s on 16 vCPUs (Intel Xeon).", "Our DFT code, r²SCAN single point with band energies (18 atoms, 108 k-points, bands at 4 k-points): 9 s on 4 vCPUs (AMD EPYC).", "Our DFT code, r²SCAN DFPT Γ-point phonons, permittivity and Born charges with their ground state (18 atoms, 48 k-points, further k-points of its own for the field's response): 18 s on 16 vCPUs (AMD EPYC).", "pydefect, finite-size charge corrections, 38 runs: 2 to 3 s each on 4 vCPUs (AMD EPYC), summing to 1.8 min.", "Its runs, timed or not, include those on the perfect crystal, and any on an element, but not those behind its hull of competing phases."]}}